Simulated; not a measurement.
{"material": "ScCo₂ on α-Ga₂O₃(0001)", "family": "contacts to zinc oxide and gallium oxide", "design": {"semiconductor": "alpha-Ga2O3", "face": "(0001)", "contact": "ScCo2"}, "name": "ScCo₂ on α-Ga₂O₃(0001)", "semiconductor": "alpha-Ga2O3", "semiconductor_face": "(0001)", "contact": "ScCo2", "contact_structure": "relaxed from COD 1524430", "contact_space_group": "Fd-3m", "spin": "parallel moments", "terminating_element": null, "segregated_element": null, "method": "Periodic cells of alternating semiconductor and contact, each with two interfaces and its own orientation of the contact, which takes the strain. The learned potential PET-MAD chose each cell's endings and arrangement. Our DFT code then relaxed all but the semiconductor's middle in r²SCAN (PAW, 480 eV). A barrier joins r²SCAN's Fermi level to the bulk's HSE06 band edges through the electrostatic potential in that middle, with spin–orbit coupling in the valence edge. It and the interface energy are means of the cell's two interfaces. The interface energy is against the bulk semiconductor and the strained contact, whose strain energy is the learned potential's, at the chemical potentials given, which are in the middle of any range that is left free, and against the pure element for any added atoms. That with no reservoir has each cell at the potentials that favour it least, of those that the two crystals allow. A relaxation has settled once its forces are under 0.12 eV/Å and the next step promises under 0.03 eV, or once they are under 0.35 eV/Å and two steps have gained under 0.03 eV.", "check_against_measurements": {"summary": "This method failed its comparison with measurements on such contacts. Against published electron barriers of 28 contacts on ZnO and β-Ga₂O₃, it was 0.57 eV off (root mean square), and 0.28 eV too low on average. The difference between two contacts was 0.75 eV off, which is worse than the 0.25 eV of predicting none, as it makes barriers vary with the metal far more than measured ones do. Compounds and interface energies are unchecked. That comparison came before the search was made to favour stoichiometric faces, and a rerun of most of its cases was still worse than predicting none. The calculated gaps of ZnO and β-Ga₂O₃ are only 2.50 and 4.19 eV, against a measured 3.35 (as quoted in Allen's thesis, University of Canterbury, 2008) and 4.88 (as quoted by Mock et al., Physical Review B 96, 245205, 2017), so hole barriers are probably too low. So these values are this method's, and aren't known to be a real contact's.", "properties": {}}, "notes": ["every interface is clean and at 0 K; the search lets the outer 3 to 4 Å of each crystal mix, which for a reactive metal can take up most or all of the contact, as that may be only 11 Å thick", "the search is short and can miss the lowest arrangement, and the barriers have no image lowering or band bending", "the k-mesh is shifted to leave out the zone's centre, so states at a band's very edge aren't sampled; a negative barrier means that the Fermi level lies in the band, and its size is rough", "VASP supplied the band edges' small steps from the k-mesh to the true extrema, and the spin–orbit shift", "in choosing the cells, any more or less O than a stoichiometric face has was priced at whichever end of the semiconductor's range of chemical potentials favours it least", "the learned potential has no spin; in r²SCAN the moments were set parallel and no other order was tried, though the real crystal may be antiferromagnetic or nonmagnetic"], "caution": "Some of these results are doubtful; see the notes after them.", "electron_barrier_eV": -0.01, "hole_barrier_eV": 4.63, "hse06_band_gap_eV": 4.62, "interface_energy_J_per_m2": -3.86, "interface_energy_with_no_reservoir_J_per_m2": -1.27, "values_are": "means over the cells", "cells_without_a_result": 0, "barrier_standard_error_eV": 0.27, "barrier_standard_error_is": "from the difference between a cell's two interfaces", "chemical_potentials_against_the_elements_eV": {"Ga": -2.59, "O": -1.72, "Sc": -0.46, "Co": -0.23}, "cells": [{"contact_face": "(111)", "contact_strains_percent": [2.3, 2.3], "area_angstrom2": 43.0, "formula": "Co25Ga40O67Sc18", "electron_barrier_eV": 0.04, "hole_barrier_eV": 4.58, "interface_energy_J_per_m2": -3.95, "rough_electron_barriers_at_the_semiconductors_upper_and_lower_faces_from_the_field_in_its_middle_eV": [0.57, -0.49], "k_mesh": [6, 4, 1], "largest_force_eV_per_angstrom": 0.109, "relaxation_settled": true, "thickest_mixed_layer_angstrom": 2.1, "contact_atoms": 43, "contact_atoms_over_3.6_angstrom_from_the_semiconductors": 21, "structure_from_the_learned_potential": {"lattice_angstrom": [[4.984, 0.0, 0.0], [0.0, 8.633, 0.0], [1.813, 3.951, 38.758]], "species": ["Co", "Co", "Co", "Co", "Co", "Co", "Sc", "Sc", "Co", "Sc", "Sc", "Sc", "O", "O", "O", "O", "O", "O", "Ga", "Ga", "Ga", "Ga", "O", "O", "O", "O", "O", "O", "Ga", "Ga", "Ga", "Ga", "O", "O", "O", "O", "O", "O", "Ga", "Ga", "Ga", "Ga", "O", "O", "O", "O", "O", "O", "Ga", "Ga", "Ga", "Ga", "O", "O", "O", "O", "O", "O", "Ga", "Ga", "Ga", "Ga", "O", "O", "O", "O", "O", "O", "Ga", "Ga", "Ga", "Ga", "O", "O", "O", "O", "O", "O", "Ga", "Ga", "Ga", "Ga", "O", "O", "O", "O", "O", "O", "Ga", "Ga", "Ga", "Ga", "O", "O", "O", "O", "O", "O", "Ga", "Ga", "Ga", "Ga", "O", "O", "O", "O", "O", "Ga", "O", "Ga", "Ga", "O", "O", "O", "Sc", "Ga", "Sc", "O", "O", "Sc", "O", "O", "Co", "Co", "Sc", "Sc", "Co", "Co", "Co", "Co", "Co", "Co", "Sc", "Sc", "Co", "Co", "Sc", "Sc", "Co", "Co", "Co", "Co", "Co", "Co", "Sc", "Sc", "Co", "Co", "Sc", "Sc"], "cartesian_positions_angstrom": [[1.192, 7.995, -14.714], [3.788, 7.947, -14.705], [2.448, 5.66, -14.705], [1.26, 3.57, -14.658], [4.945, 1.433, -14.655], [3.713, 3.602, -14.647], [2.467, 1.549, -13.297], [4.965, 5.562, -13.267], [4.991, 2.864, -12.808], [2.463, 7.164, -12.775], [4.951, 0.119, -12.236], [2.489, 4.182, -12.184], [0.842, 7.05, -11.442], [0.609, 4.32, -11.416], [1.012, 1.653, -11.429], [3.51, 2.617, -11.394], [3.368, 5.852, -11.394], [3.126, 8.553, -11.323], [4.965, 5.764, -10.291], [2.517, 1.416, -10.25], [0.013, 2.881, -9.952], [2.498, 7.195, -9.855], [4.215, 4.407, -9.059], [1.545, 5.752, -9.07], [1.725, 2.785, -9.069], [4.064, 1.439, -9.045], [1.715, 0.099, -9.032], [4.216, 7.085, -9.033], [2.497, 4.312, -8.16], [4.985, 0.005, -8.135], [4.982, 5.751, -7.5], [2.493, 1.442, -7.475], [3.235, 5.631, -6.791], [0.982, 4.303, -6.794], [0.767, 7.325, -6.786], [3.472, 8.619, -6.782], [3.26, 3.015, -6.785], [0.749, 1.317, -6.776], [0.002, 2.881, -5.895], [2.49, 7.19, -5.894], [4.984, -0.001, -5.282], [2.492, 4.317, -5.293], [1.744, 8.511, -4.532], [4.217, 1.57, -4.533], [1.518, 2.868, -4.534], [4.235, 4.196, -4.536], [1.725, 5.886, -4.534], [4.008, 7.182, -4.533], [2.492, 1.439, -3.657], [0.0, 5.755, -3.657], [0.0, 2.878, -3.064], [2.492, 7.194, -3.064], [0.757, 4.445, -2.24], [3.249, 2.75, -2.24], [0.979, 1.439, -2.24], [3.249, 0.128, -2.24], [0.757, 7.066, -2.24], [3.471, 5.755, -2.24], [2.492, 4.316, -1.417], [0.0, 0.0, -1.417], [2.492, 1.439, -0.823], [0.0, 5.755, -0.823], [4.228, 1.311, 0.0], [1.736, 3.006, 0.0], [4.005, 4.316, 0.0], [1.736, 5.627, 0.0], [4.228, 7.322, 0.0], [1.513, 8.633, 0.0], [0.0, 2.878, 0.823], [2.492, 7.194, 0.823], [2.492, 4.316, 1.417], [4.984, 8.633, 1.417], [3.249, 5.884, 2.24], [0.757, 4.188, 2.24], [3.471, 2.878, 2.24], [0.757, 1.567, 2.24], [3.249, 8.505, 2.24], [0.979, 7.194, 2.24], [0.0, 5.755, 3.064], [2.492, 1.439, 3.064], [0.0, 2.878, 3.657], [2.492, 7.194, 3.657], [1.732, 2.74, 4.481], [4.222, 4.447, 4.511], [1.518, 5.768, 4.518], [4.234, 7.073, 4.505], [1.751, 0.111, 4.523], [4.008, 1.436, 4.518], [2.476, 4.303, 5.271], [4.996, 8.632, 5.31], [-0.014, 5.775, 5.89], [2.521, 1.418, 5.893], [0.793, 1.334, 6.709], [0.989, 4.334, 6.722], [3.236, 3.028, 6.73], [3.502, 8.607, 6.814], [0.724, 7.316, 6.816], [3.299, 5.71, 6.823], [0.006, 2.894, 7.483], [2.428, 7.226, 7.652], [2.522, 4.372, 8.096], [0.065, 0.023, 8.147], [4.303, 1.612, 8.876], [1.825, 8.593, 8.927], [1.849, 5.89, 8.972], [4.243, 4.22, 8.959], [1.55, 2.995, 9.06], [2.505, 1.5, 9.609], [4.461, 7.479, 9.702], [0.158, 5.746, 9.674], [0.019, 2.942, 10.373], [3.533, 1.972, 11.156], [0.289, 4.677, 11.228], [1.042, 1.464, 11.252], [4.65, 8.618, 11.456], [2.43, 6.77, 12.437], [2.323, 1.985, 12.82], [3.233, 0.115, 12.974], [0.501, 7.318, 13.022], [4.779, 5.028, 13.119], [3.348, 3.664, 13.44], [0.852, 3.284, 13.586], [1.578, 6.831, 14.668], [4.472, 2.704, 14.756], [4.236, 8.287, 14.718], [2.092, 4.092, 15.003], [3.097, 6.188, 16.357], [3.043, 1.758, 16.356], [0.649, 1.733, 16.368], [1.853, 8.334, 16.367], [0.472, 6.053, 16.408], [4.344, 3.988, 16.552], [1.816, 3.932, 17.912], [4.318, 8.261, 17.77], [1.829, 1.054, 18.345], [4.281, 5.403, 18.379], [4.308, 2.476, 18.743], [1.816, 6.839, 18.732], [1.807, 2.504, 20.235], [4.296, 6.854, 20.248], [0.556, 0.353, 20.222], [3.036, 4.675, 20.256], [3.07, 0.356, 20.228], [0.552, 4.677, 20.25], [4.296, 2.518, 21.69], [1.804, 6.839, 21.705], [4.303, 8.263, 22.155], [1.796, 3.966, 22.157], [1.8, 1.071, 22.582], [4.296, 5.414, 22.574]]}, "structure_relaxed_in_r2scan": {"lattice_angstrom": [[4.984, 0.0, 0.0], [0.0, 8.633, 0.0], [1.949, 3.958, 39.143]], "species": ["Co", "Co", "Co", "Co", "Co", "Co", "Sc", "Sc", "Co", "Sc", "Sc", "Sc", "O", "O", "O", "O", "O", "O", "Ga", "Ga", "Ga", "Ga", "O", "O", "O", "O", "O", "O", "Ga", "Ga", "Ga", "Ga", "O", "O", "O", "O", "O", "O", "Ga", "Ga", "Ga", "Ga", "O", "O", "O", "O", "O", "O", "Ga", "Ga", "Ga", "Ga", "O", "O", "O", "O", "O", "O", "Ga", "Ga", "Ga", "Ga", "O", "O", "O", "O", "O", "O", "Ga", "Ga", "Ga", "Ga", "O", "O", "O", "O", "O", "O", "Ga", "Ga", "Ga", "Ga", "O", "O", "O", "O", "O", "O", "Ga", "Ga", "Ga", "Ga", "O", "O", "O", "O", "O", "O", "Ga", "Ga", "Ga", "Ga", "O", "O", "O", "O", "O", "Ga", "O", "Ga", "Ga", "O", "O", "O", "Sc", "Ga", "Sc", "O", "O", "Sc", "O", "O", "Co", "Co", "Sc", "Sc", "Co", "Co", "Co", "Co", "Co", "Co", "Sc", "Sc", "Co", "Co", "Sc", "Sc", "Co", "Co", "Co", "Co", "Co", "Co", "Sc", "Sc", "Co", "Co", "Sc", "Sc"], "cartesian_positions_angstrom": [[1.207, 7.974, -14.755], [3.793, 7.957, -14.743], [2.469, 5.676, -14.76], [1.206, 3.593, -14.757], [4.985, 1.493, -14.767], [3.723, 3.575, -14.749], [2.475, 1.539, -13.32], [4.973, 5.612, -13.248], [4.988, 2.868, -12.773], [2.48, 7.186, -12.774], [4.97, 0.108, -12.266], [2.492, 4.219, -12.238], [0.902, 7.095, -11.298], [0.655, 4.316, -11.321], [0.944, 1.639, -11.305], [3.478, 2.7, -11.292], [3.368, 5.868, -11.313], [3.164, 8.569, -11.255], [4.971, 5.77, -10.262], [2.515, 1.426, -10.241], [0.019, 2.883, -9.953], [2.479, 7.195, -9.897], [4.235, 4.413, -8.981], [1.538, 5.77, -8.98], [1.717, 2.769, -8.977], [4.044, 1.459, -8.965], [1.733, 0.101, -8.962], [4.193, 7.075, -8.968], [2.5, 4.315, -8.153], [4.98, 0.001, -8.144], [4.984, 5.75, -7.515], [2.492, 1.442, -7.506], [3.249, 5.625, -6.726], [0.982, 4.318, -6.725], [0.752, 7.321, -6.725], [3.472, 8.634, -6.721], [3.248, 3.007, -6.721], [0.759, 1.309, -6.717], [0.002, 2.879, -5.898], [2.49, 7.193, -5.898], [4.984, 0.001, -5.298], [2.493, 4.317, -5.302], [1.735, 8.504, -4.486], [4.227, 1.568, -4.486], [1.514, 2.878, -4.486], [4.228, 4.189, -4.487], [1.735, 5.883, -4.488], [4.006, 7.193, -4.488], [2.492, 1.439, -3.657], [0.0, 5.755, -3.657], [0.0, 2.878, -3.064], [2.492, 7.194, -3.064], [0.757, 4.445, -2.24], [3.249, 2.75, -2.24], [0.979, 1.439, -2.24], [3.249, 0.128, -2.24], [0.757, 7.066, -2.24], [3.471, 5.755, -2.24], [2.492, 4.316, -1.417], [0.0, 0.0, -1.417], [2.492, 1.439, -0.823], [0.0, 5.755, -0.823], [4.228, 1.311, 0.0], [1.736, 3.006, 0.0], [4.005, 4.316, 0.0], [1.736, 5.627, 0.0], [4.228, 7.322, 0.0], [1.513, 8.633, 0.0], [0.0, 2.878, 0.823], [2.492, 7.194, 0.823], [2.492, 4.316, 1.417], [4.984, 8.633, 1.417], [3.249, 5.884, 2.24], [0.757, 4.188, 2.24], [3.471, 2.878, 2.24], [0.757, 1.567, 2.24], [3.249, 8.505, 2.24], [0.979, 7.194, 2.24], [0.0, 5.755, 3.064], [2.492, 1.439, 3.064], [0.0, 2.878, 3.657], [2.492, 7.194, 3.657], [1.738, 2.744, 4.443], [4.213, 4.452, 4.469], [1.514, 5.762, 4.477], [4.236, 7.07, 4.471], [1.744, 0.118, 4.481], [4.001, 1.429, 4.48], [2.472, 4.305, 5.279], [4.994, 8.63, 5.317], [-0.02, 5.768, 5.895], [2.516, 1.413, 5.902], [0.774, 1.336, 6.654], [0.975, 4.318, 6.67], [3.241, 3.03, 6.68], [3.488, 8.578, 6.75], [0.725, 7.32, 6.756], [3.268, 5.699, 6.765], [0.003, 2.883, 7.504], [2.413, 7.218, 7.664], [2.515, 4.358, 8.091], [0.028, 0.006, 8.15], [4.25, 1.595, 8.823], [1.796, 8.602, 8.864], [1.813, 5.87, 8.919], [4.229, 4.225, 8.923], [1.503, 2.978, 8.974], [2.446, 1.496, 9.612], [4.408, 7.445, 9.586], [0.148, 5.742, 9.7], [-0.013, 2.953, 10.384], [3.448, 2.09, 11.084], [0.275, 4.665, 11.234], [0.99, 1.468, 11.195], [4.587, 8.561, 11.492], [2.336, 6.819, 12.431], [2.323, 2.05, 12.768], [3.406, 0.361, 13.091], [0.382, 7.266, 12.874], [4.826, 5.033, 13.209], [3.457, 3.572, 13.526], [0.93, 3.282, 13.641], [1.983, 6.593, 14.834], [4.57, 2.516, 14.851], [4.354, 8.15, 14.684], [2.186, 3.989, 15.07], [3.282, 6.065, 16.559], [3.219, 1.709, 16.57], [0.778, 1.679, 16.607], [1.921, 8.211, 16.535], [0.662, 6.034, 16.568], [4.53, 3.898, 16.738], [1.991, 3.889, 18.097], [4.439, 8.247, 17.909], [1.977, 1.05, 18.557], [4.466, 5.387, 18.584], [4.48, 2.454, 19.069], [1.962, 6.823, 18.983], [1.965, 2.501, 20.523], [4.449, 6.852, 20.469], [0.716, 0.345, 20.48], [3.202, 4.671, 20.503], [3.201, 0.352, 20.477], [0.712, 4.672, 20.501], [4.431, 2.54, 22.006], [1.949, 6.874, 21.951], [4.433, 8.287, 22.429], [1.947, 3.98, 22.434], [1.931, 1.113, 22.957], [4.446, 5.421, 22.904]]}}, {"contact_face": "(111)", "contact_strains_percent": [2.3, 2.3], "area_angstrom2": 43.0, "formula": "Co25Ga35O59Sc17", "electron_barrier_eV": -0.06, "hole_barrier_eV": 4.69, "interface_energy_J_per_m2": -3.78, "rough_electron_barriers_at_the_semiconductors_upper_and_lower_faces_from_the_field_in_its_middle_eV": [0.0, -0.13], "depth_of_the_deepest_atom_whose_bonding_differs_from_the_bulks_angstrom": 5.0, "k_mesh": [6, 4, 1], "largest_force_eV_per_angstrom": 0.108, "relaxation_settled": true, "thickest_mixed_layer_angstrom": 1.9, "contact_atoms": 42, "contact_atoms_over_3.6_angstrom_from_the_semiconductors": 21, "structure_from_the_learned_potential": {"lattice_angstrom": [[4.984, 0.0, 0.0], [0.0, 8.633, 0.0], [0.174, 0.808, 35.545]], "species": ["Co", "Co", "Co", "Co", "Co", "Co", "Sc", "Co", "Co", "Sc", "Sc", "Sc", "O", "O", "O", "O", "Sc", "O", "O", "Ga", "Ga", "Ga", "O", "O", "O", "O", "O", "O", "Ga", "Ga", "Ga", "Ga", "O", "O", "O", "O", "O", "O", "Ga", "Ga", "Ga", "Ga", "O", "O", "O", "O", "O", "O", "Ga", "Ga", "Ga", "Ga", "O", "O", "O", "O", "O", "O", "Ga", "Ga", "Ga", "Ga", "O", "O", "O", "O", "O", "O", "Ga", "Ga", "Ga", "Ga", "O", "O", "O", "O", "O", "O", "Ga", "Ga", "Ga", "Ga", "O", "O", "O", "O", "O", "O", "Ga", "Ga", "Ga", "Ga", "O", "O", "O", "O", "O", "O", "Ga", "Ga", "Ga", "Sc", "O", "O", "O", "O", "O", "Sc", "Sc", "Co", "Ga", "Sc", "Co", "Co", "Co", "Co", "Co", "Co", "Sc", "Sc", "Co", "Co", "Sc", "Sc", "Co", "Co", "Co", "Co", "Co", "Co", "Sc", "Sc", "Co", "Co", "Sc", "Sc"], "cartesian_positions_angstrom": [[3.692, 5.512, -13.329], [4.849, 3.352, -13.294], [1.124, 1.144, -13.239], [1.028, 5.46, -13.192], [2.371, 7.712, -13.155], [3.537, 1.129, -13.132], [2.487, 3.486, -11.831], [2.386, 6.122, -11.605], [-0.046, 1.963, -11.53], [0.006, 7.726, -11.414], [2.485, 0.833, -10.502], [0.041, 4.456, -10.455], [1.224, 2.688, -10.38], [3.021, 4.901, -10.281], [3.673, 7.819, -9.82], [1.128, 8.346, -9.51], [2.314, 6.508, -9.029], [0.482, 5.638, -8.97], [3.53, 1.652, -8.953], [4.731, 0.263, -8.372], [2.528, 1.718, -7.381], [-0.015, 5.724, -7.192], [3.154, 5.978, -7.12], [0.737, 1.438, -7.018], [3.455, 0.095, -6.833], [0.779, 7.396, -6.822], [3.291, 3.18, -6.647], [0.921, 4.314, -6.581], [-0.032, 2.887, -5.855], [2.485, 7.271, -5.886], [4.982, -0.006, -5.395], [2.425, 4.295, -5.341], [1.731, 8.55, -4.569], [4.226, 1.538, -4.552], [1.488, 2.84, -4.494], [4.169, 4.238, -4.471], [1.744, 5.921, -4.541], [4.021, 7.19, -4.576], [2.492, 1.439, -3.657], [0.0, 5.755, -3.657], [0.0, 2.878, -3.064], [2.492, 7.194, -3.064], [0.757, 4.445, -2.24], [3.249, 2.75, -2.24], [0.979, 1.439, -2.24], [3.249, 0.128, -2.24], [0.757, 7.066, -2.24], [3.471, 5.755, -2.24], [2.492, 4.316, -1.417], [0.0, 0.0, -1.417], [2.492, 1.439, -0.823], [0.0, 5.755, -0.823], [4.228, 1.311, 0.0], [1.736, 3.006, 0.0], [4.005, 4.316, 0.0], [1.736, 5.627, 0.0], [4.228, 7.322, 0.0], [1.513, 8.633, 0.0], [0.0, 2.878, 0.823], [2.492, 7.194, 0.823], [2.492, 4.316, 1.417], [4.984, 8.633, 1.417], [3.249, 5.884, 2.24], [0.757, 4.188, 2.24], [3.471, 2.878, 2.24], [0.757, 1.567, 2.24], [3.249, 8.505, 2.24], [0.979, 7.194, 2.24], [0.0, 5.755, 3.064], [2.492, 1.439, 3.064], [0.0, 2.878, 3.657], [2.492, 7.194, 3.657], [1.722, 2.728, 4.522], [4.222, 4.448, 4.494], [1.514, 5.768, 4.507], [4.218, 7.088, 4.537], [1.756, 0.124, 4.549], [4.004, 1.438, 4.529], [2.484, 4.299, 5.271], [4.999, 8.657, 5.286], [-0.0, 5.748, 5.863], [2.48, 1.451, 5.934], [3.262, 5.637, 6.718], [0.988, 4.351, 6.721], [3.306, 2.969, 6.749], [0.712, 7.334, 6.78], [0.718, 1.301, 6.835], [3.381, 8.637, 6.902], [2.444, 7.128, 7.487], [0.041, 2.937, 7.681], [2.522, 4.352, 8.059], [4.943, 8.589, 8.13], [1.565, 2.986, 8.883], [4.137, 4.133, 8.963], [1.743, 5.943, 8.98], [4.11, 7.13, 9.155], [1.61, 8.623, 9.301], [4.285, 1.319, 9.346], [2.496, 1.63, 9.628], [5.006, 5.504, 9.821], [2.564, 7.142, 10.349], [0.2, 0.439, 11.096], [3.417, 5.728, 11.4], [0.737, 4.637, 11.338], [1.859, 1.944, 11.396], [1.011, 7.251, 11.543], [3.383, 8.408, 11.647], [2.439, 4.005, 12.012], [0.029, 5.908, 12.846], [2.537, 7.038, 12.937], [4.947, 2.672, 12.918], [2.683, 1.065, 13.138], [2.498, 5.53, 14.597], [1.326, 3.447, 14.638], [3.67, 3.503, 14.646], [0.097, 1.116, 14.694], [1.31, 7.766, 14.702], [3.811, 7.699, 14.744], [0.045, 5.572, 15.992], [2.542, 1.258, 16.119], [0.046, 8.472, 16.622], [2.538, 4.116, 16.565], [2.536, 6.995, 17.019], [0.044, 2.707, 16.978], [3.79, 0.542, 18.515], [1.283, 4.86, 18.438], [0.051, 7.013, 18.478], [2.54, 2.687, 18.477], [1.286, 0.54, 18.521], [3.796, 4.859, 18.449], [2.531, 7.043, 19.976], [0.018, 2.68, 19.954], [2.501, 1.276, 20.393], [0.055, 5.569, 20.34], [0.028, 8.471, 20.976], [2.516, 4.137, 20.792]]}, "structure_relaxed_in_r2scan": {"lattice_angstrom": [[4.984, 0.0, 0.0], [0.0, 8.633, 0.0], [0.185, 0.632, 35.898]], "species": ["Co", "Co", "Co", "Co", "Co", "Co", "Sc", "Co", "Co", "Sc", "Sc", "Sc", "O", "O", "O", "O", "Sc", "O", "O", "Ga", "Ga", "Ga", "O", "O", "O", "O", "O", "O", "Ga", "Ga", "Ga", "Ga", "O", "O", "O", "O", "O", "O", "Ga", "Ga", "Ga", "Ga", "O", "O", "O", "O", "O", "O", "Ga", "Ga", "Ga", "Ga", "O", "O", "O", "O", "O", "O", "Ga", "Ga", "Ga", "Ga", "O", "O", "O", "O", "O", "O", "Ga", "Ga", "Ga", "Ga", "O", "O", "O", "O", "O", "O", "Ga", "Ga", "Ga", "Ga", "O", "O", "O", "O", "O", "O", "Ga", "Ga", "Ga", "Ga", "O", "O", "O", "O", "O", "O", "Ga", "Ga", "Ga", "Sc", "O", "O", "O", "O", "O", "Sc", "Sc", "Co", "Ga", "Sc", "Co", "Co", "Co", "Co", "Co", "Co", "Sc", "Sc", "Co", "Co", "Sc", "Sc", "Co", "Co", "Co", "Co", "Co", "Co", "Sc", "Sc", "Co", "Co", "Sc", "Sc"], "cartesian_positions_angstrom": [[3.721, 5.611, -13.449], [4.892, 3.473, -13.429], [1.175, 1.228, -13.384], [1.108, 5.58, -13.275], [2.396, 7.798, -13.268], [3.589, 1.254, -13.287], [2.484, 3.572, -11.867], [2.496, 6.216, -11.642], [-0.073, 1.976, -11.646], [-0.001, 7.71, -11.422], [2.432, 0.865, -10.545], [0.013, 4.455, -10.456], [1.223, 2.713, -10.45], [3.022, 4.909, -10.242], [3.661, 7.832, -9.804], [1.131, 8.362, -9.454], [2.309, 6.483, -9.062], [0.472, 5.632, -8.942], [3.466, 1.656, -8.928], [4.661, 0.263, -8.442], [2.496, 1.673, -7.37], [-0.02, 5.715, -7.193], [3.144, 5.91, -7.041], [0.713, 1.402, -6.955], [3.444, 0.062, -6.805], [0.776, 7.354, -6.733], [3.261, 3.117, -6.594], [0.897, 4.297, -6.547], [-0.044, 2.864, -5.843], [2.486, 7.257, -5.871], [4.985, -0.011, -5.421], [2.425, 4.304, -5.37], [1.727, 8.544, -4.527], [4.236, 1.521, -4.503], [1.486, 2.851, -4.458], [4.16, 4.232, -4.438], [1.751, 5.903, -4.491], [4.013, 7.2, -4.528], [2.492, 1.439, -3.657], [0.0, 5.755, -3.657], [0.0, 2.878, -3.064], [2.492, 7.194, -3.064], [0.757, 4.445, -2.24], [3.249, 2.75, -2.24], [0.979, 1.439, -2.24], [3.249, 0.128, -2.24], [0.757, 7.066, -2.24], [3.471, 5.755, -2.24], [2.492, 4.316, -1.417], [0.0, 0.0, -1.417], [2.492, 1.439, -0.823], [0.0, 5.755, -0.823], [4.228, 1.311, 0.0], [1.736, 3.006, 0.0], [4.005, 4.316, 0.0], [1.736, 5.627, 0.0], [4.228, 7.322, 0.0], [1.513, 8.633, 0.0], [0.0, 2.878, 0.823], [2.492, 7.194, 0.823], [2.492, 4.316, 1.417], [4.984, 8.633, 1.417], [3.249, 5.884, 2.24], [0.757, 4.188, 2.24], [3.471, 2.878, 2.24], [0.757, 1.567, 2.24], [3.249, 8.505, 2.24], [0.979, 7.194, 2.24], [0.0, 5.755, 3.064], [2.492, 1.439, 3.064], [0.0, 2.878, 3.657], [2.492, 7.194, 3.657], [1.728, 2.734, 4.485], [4.223, 4.453, 4.463], [1.512, 5.76, 4.471], [4.228, 7.081, 4.496], [1.747, 0.13, 4.498], [4.004, 1.428, 4.479], [2.491, 4.3, 5.291], [4.993, 8.653, 5.296], [0.007, 5.745, 5.885], [2.476, 1.453, 5.931], [3.247, 5.647, 6.674], [0.984, 4.329, 6.686], [3.305, 2.974, 6.703], [0.747, 7.328, 6.743], [0.721, 1.302, 6.768], [3.417, 8.625, 6.799], [2.48, 7.149, 7.54], [0.02, 2.909, 7.706], [2.497, 4.375, 8.066], [4.961, 8.578, 8.096], [1.584, 2.951, 8.809], [4.141, 4.155, 8.901], [1.699, 5.936, 8.952], [4.034, 7.133, 9.024], [1.641, 8.601, 9.17], [4.294, 1.366, 9.213], [2.508, 1.609, 9.604], [4.954, 5.51, 9.858], [2.54, 7.12, 10.342], [0.191, 0.497, 11.075], [3.448, 5.692, 11.28], [0.806, 4.682, 11.298], [1.878, 1.935, 11.328], [0.97, 7.284, 11.436], [3.383, 8.412, 11.534], [2.44, 3.959, 12.02], [0.056, 5.924, 12.824], [2.556, 7.024, 12.924], [4.898, 2.605, 12.972], [2.696, 1.007, 13.108], [2.525, 5.504, 14.68], [1.318, 3.386, 14.718], [3.702, 3.434, 14.795], [0.122, 1.095, 14.828], [1.318, 7.688, 14.789], [3.799, 7.648, 14.829], [0.061, 5.524, 16.059], [2.571, 1.218, 16.186], [0.067, 8.416, 16.772], [2.54, 4.085, 16.728], [2.552, 6.955, 17.163], [0.071, 2.681, 17.159], [3.793, 0.5, 18.674], [1.309, 4.815, 18.612], [0.064, 6.972, 18.655], [2.554, 2.643, 18.638], [1.318, 0.496, 18.681], [3.812, 4.816, 18.628], [2.552, 7.004, 20.126], [0.037, 2.613, 20.105], [2.551, 1.212, 20.593], [0.084, 5.535, 20.55], [0.061, 8.406, 21.234], [2.54, 4.082, 21.032]]}}], "notes_on_the_results": {"notes": ["in cells 1 and 2 one or more of the contact's atoms have at least four O neighbours, as in their oxide, which the mixed layer's thickness can miss; the barrier is that of this reacted interface", "in cells 1 and 2 the two interfaces together hold much more O than the semiconductor's formula gives, as the search could add and remove atoms; a real contact with less O to draw on could have another barrier", "at electron barriers under 0.27 eV the Fermi level is inside r²SCAN's own conduction band, whose electrons may hold the barrier up", "in all of its cells the two crystals have mixed, so the interface isn't abrupt: the barrier there is that of the mixed layer found, and not of the contact's own crystal and face, and the interface energy includes the heat of that reaction, as far as this thin cell and short search let it go", "the search could add or remove atoms at the chemical potentials given, as if from a reservoir, and the interface energy includes what that gained; had the two crystals been their only source, with pure elements left over, the same cells would give −1.27 J/m², or less if those elements reacted in turn"]}, "run_times": ["structure search with the learned potential PET-MAD, 2 runs (136 to 150 atoms): 535 to 547 s each on 16 vCPUs (Intel Xeon).", "r²SCAN relaxation in our DFT code, 2 runs (136 to 150 atoms): 2,082 to 2,406 s each on 16 vCPUs (Intel Xeon).", "r²SCAN single point in our DFT code (150 atoms): 25,020 s on 16 vCPUs (Intel Xeon).", "r²SCAN single point in our DFT code (136 atoms): 712 s on 16 vCPUs (Intel Xeon)."]}